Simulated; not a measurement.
{"subject": "Diffusion of one Al adatom on Cu(111)", "series": ["Adatoms on Cu(111), in which the adatom changes", "Al adatoms on metals' close-packed faces, in which the substrate's metal changes"], "substrate": "The cell has Cu₆₄ and one adatom, in 10.07 × 10.07 Å at 60°, and is 21.7 Å high. It was cut from the fcc crystal (a = 3.561 Å in r²SCAN+rVV10), with close-packed rows along x, and its lowest 32 atoms are held. The clean slab was relaxed in each semilocal method, also from one random shake, which found nothing lower by over 0.02 eV. No other reconstruction was tried, whatever the real face does.", "method": {"r²SCAN+rVV10": "Plane-wave PAW in the DFT code, with a cutoff of 450 eV (the middle of a smooth one), 3 × 3 k-points centred on Γ, Gaussian smearing of 0.15 eV extrapolated to zero, and a dipole correction. Sites and saddles were run without spin, unless a test of each found a lower magnetic state. Each site and saddle is converged to 0.03 eV/Å on DFT's own forces, and each saddle's DFT curvature along its path is negative or nearly zero, unless a doubt says otherwise. Forces had an SCF tolerance of 1e-6 eV an atom, which is looser than the default. Each energy had the default, and the program's search for lower electronic states.", "PBEsol": "Converged in the same way at its own lattice constant (+0.1%), with a cutoff of 420 eV. Its points began at r²SCAN+rVV10's, and it had no search of its own for other sites or paths.", "RPBE": "Converged in the same way at its own lattice constant (+3.2%), with a cutoff of 420 eV. Its points began at r²SCAN+rVV10's, and it had no search of its own for other sites or paths.", "search": "The learned potential PET-MAD-S v1.6.0, corrected to this case's 10 r²SCAN+rVV10 points, proposed the structures. From 6 unlike places it found 2 sites and traced 1 path between sites, and 4 exchanges with one surface atom, of which DFT followed the lowest if it came within about 0.6 eV of the hops. Every energy here is DFT's, but which sites a saddle joins, and the stability of each point in other directions, rest on that corrected potential. An exchange that DFT didn't follow can still end far below the adatom's lowest site.", "left_out": "The energies have no zero-point or thermal part, and no spin–orbit coupling. The cell is neutral, and the surface has no defects but those named."}, "known_errors": ["Against 87 measured barriers on flat faces, mostly of metals, r²SCAN+rVV10's median error is 26% (0.08 eV), more often too high than too low, which misses our mark of 20%. Between cases that share an adatom or a substrate and differ by over 0.1 eV, it has the right order in 169 of 186 pairs, with a mean error of 47% of the mean difference. The measurements have errors too, and those of different laboratories sometimes differ severalfold. On the 67 that all three have, the median errors are 25% in r²SCAN+rVV10, 26% in PBEsol and 19% in RPBE.", "Against 26 measured adsorption energies of metal atoms, nearly all on metals, r²SCAN+rVV10's median error is 26% (0.53 eV; always guessing the measured median gives 15%), and it binds too strongly in 21. That misses our mark of 10%.", "A harder search from other starts, begun on another potential, was made for 24 random cases of this sort. It changed none of 31 barriers by over 0.03 eV, and 2 more had a value in only one of the searches. Rearranged structures are only met by chance, and it met one over 0.1 eV below the usual search's lowest in 1 of those cases. In one its lowest site was 1.6 eV (20%) higher.", "In 15 random cases on flat metals, two more layers with a finer k-mesh and more vacuum changed barriers by a mean of 0.01 eV (2% of their mean size) and at most 0.03 eV, and adsorption energies by a mean of 0.04 eV (1% or less of their mean size) and at most 0.14 eV. In 1 case the larger cell gave no barrier. In one more the two cells' lowest sites were unlike structures, 2.8 eV apart.", "In 11 random cases on flat metals, a wider cell changed barriers by a mean of 0.01 eV (3% of their mean size) and at most 0.07 eV, and adsorption energies by a mean of 0.04 eV (1% of their mean size) and at most 0.11 eV. In one more the two cells' lowest sites were unlike structures, 1.1 eV apart."], "meanings": "An adsorption energy is from the clean slab and the free atom, and is negative where the atom binds. A barrier for hopping is the highest saddle on the lowest route that was found from the adatom's lowest site to a copy of it, less that site's energy. A structure counts as rearranged, and not as a site, if an atom of the slab has left its place, or if the adatom lies over 2 Å below where it would touch the slab from above (by covalent radii).", "energies_eV": {"barrier for hopping, in the easiest direction": {"r²SCAN+rVV10": 0.049, "PBEsol": 0.048, "RPBE": 0.044}, "adsorption energy": {"r²SCAN+rVV10": -3.33, "PBEsol": -3.386, "RPBE": -2.638}}, "agreement_between_methods": ["The barrier for hopping spans 0.005 eV among these 3 methods, or 11% of their mean size.", "The adsorption energy spans 0.748 eV among these 3 methods, or 24% of their mean size.", "They agree on the sign of each energy that more than one of them gives."], "rates_per_second": {"about": "At 25, 100, 250 and 400 °C, for crossing one copy of that saddle from the site that its barrier counts from, by transition-state theory with no tunnelling or recrossing. Every method takes r²SCAN+rVV10's prefactors, which treat the adatom alone, on a held slab, as a quantum harmonic oscillator. The prefactors haven't been checked against measurements, and an error of 0.1 eV in a barrier changes a rate 49-fold at 25 °C and 5.6-fold at 400 °C.", "hopping, in the easiest direction": {"prefactor": "2.6e12, 2.6e12, 2.6e12, 2.6e12 (from vibrations of 3.5, 3.6 and 7.4 THz at the site, and 4.8 and 7.5 THz across the saddle)", "note": "The barrier is under 3 kT from 25 °C in r²SCAN+rVV10, PBEsol and RPBE. The motion is then no longer by separate hops, and the rate is only a scale.", "r²SCAN+rVV10": "3.8e11, 5.6e11, 8.7e11, 1.1e12", "PBEsol": "4.0e11, 5.8e11, 8.9e11, 1.1e12", "RPBE": "4.7e11, 6.6e11, 9.7e11, 1.2e12", "fastest_over_slowest": "1.2, 1.2, 1.1, 1.1"}}, "routes_in_r²SCAN+rVV10": {"barrier for hopping, in the easiest direction": "Routes of this height span the whole plane. On the corrected potential one of them has 2 moves, of 1.4 and 1.5 Å, and advances by (1.3, -2.2) Å."}, "sites_and_saddles_in_r²SCAN+rVV10": {"lowest site": {"place": "an fcc hollow (above no atom of the second layer)", "nearest_neighbours_A": "3 Cu at 2.41", "height_over_the_clean_slab's_outermost_atom_A": 1.88, "most_displaced_atom_of_the_slab": "Cu, by 0.04 Å", "adatom's_Bader_charge_e": 0.88, "adatom's_Hirshfeld_moment_muB": 0.0, "change_in_the_work_function_eV": -0.37, "atoms_around_the_adatom_A": "Al 0.00 0.00 0.00; Cu 1.29 -0.74 -1.89; Cu 0.00 1.49 -1.89; Cu -1.29 -0.74 -1.89; Cu 0.00 -2.90 -1.85; Cu 2.51 1.45 -1.85; Cu -2.51 1.45 -1.85; Cu 1.26 0.73 -3.91; Cu 0.00 -1.45 -3.91; Cu -1.26 0.73 -3.91"}, "saddle of the hop": {"energy_over_the_lowest_site_eV": 0.049, "place": "a bridge", "nearest_neighbours_A": "1 Cu at 2.34, 1 Cu at 2.35, 1 Cu at 2.75", "height_over_the_clean_slab's_outermost_atom_A": 1.86, "most_displaced_atom_of_the_slab": "Cu, by 0.10 Å", "adatom's_Bader_charge_e": 0.86, "adatom's_Hirshfeld_moment_muB": 0.0, "change_in_the_work_function_eV": -0.36, "adatom's_rough_share_of_the_motion_along_the_path": 0.98, "atoms_around_the_adatom_A": "Al 0.00 0.00 0.00; Cu -0.71 1.14 -1.92; Cu 0.63 -1.18 -1.92; Cu 1.81 1.05 -1.78; Cu -1.88 -1.09 -1.79; Cu 0.59 3.26 -1.86; Cu 3.12 -1.12 -1.86; Cu -0.67 -3.31 -1.85; Cu -3.20 1.07 -1.85; Cu 0.59 0.34 -3.90"}, "other site 1": {"energy_over_the_lowest_site_eV": 0.024, "place": "an hcp hollow (above an atom of the second layer)", "nearest_neighbours_A": "3 Cu at 2.41", "height_over_the_clean_slab's_outermost_atom_A": 1.87, "most_displaced_atom_of_the_slab": "Cu, by 0.04 Å", "adatom's_Bader_charge_e": 0.89, "adatom's_Hirshfeld_moment_muB": 0.0, "change_in_the_work_function_eV": -0.37, "atoms_around_the_adatom_A": "Al 0.00 0.00 0.00; Cu 0.00 -1.49 -1.89; Cu -1.29 0.75 -1.89; Cu 1.30 0.75 -1.89; Cu -2.51 -1.45 -1.85; Cu 0.00 2.90 -1.85; Cu 2.51 -1.45 -1.85; Cu 0.00 0.00 -3.92"}}, "clean_surface": {"work_function_eV": {"r²SCAN+rVV10": 4.93, "PBEsol": 4.93, "RPBE": 4.6}, "top_layer's_d_band_centre_from_the_Fermi_level_eV": {"r²SCAN+rVV10": {"Cu": -2.63}}}, "free_atom": {"moment_muB": {"r²SCAN+rVV10": 1.0, "PBEsol": 1.0, "RPBE": 1.0}}, "run_times": ["r²SCAN+rVV10 relaxation of a bulk metal in the DFT code (1 atoms): 8 s on 8 vCPUs (AMD EPYC).", "r²SCAN+rVV10 relaxation of a clean slab (64 atoms): 268 s on 16 vCPUs (AMD EPYC).", "search for sites and paths on the learned potential PET-MAD-S v1.6.0 (65 atoms): 220 s on 8 vCPUs (Intel Xeon).", "r²SCAN+rVV10 single points that steer the search in the DFT code, 2 runs (65 atoms): 38 to 144 s each on 16 vCPUs (AMD EPYC).", "search for sites and paths on the learned potential PET-MAD-S v1.6.0, corrected to the DFT points so far, 5 runs (65 atoms): 45 to 340 s each on 8 vCPUs (AMD EPYC, Intel Xeon).", "r²SCAN+rVV10 points that settle a minimum, and its search for lower states, in the DFT code, 3 runs (65 atoms): 370 to 445 s each on 16 vCPUs (AMD EPYC).", "r²SCAN+rVV10 points that settle a saddle, and its search for lower states, in the DFT code (65 atoms): 557 s on 16 vCPUs (AMD EPYC).", "r²SCAN+rVV10 single point of a clean slab, with the search for lower states, in the DFT code (64 atoms): 239 s on 16 vCPUs (AMD EPYC).", "r²SCAN+rVV10 states of a free atom in the DFT code (1 atoms): 222 s on 8 vCPUs (AMD EPYC).", "r²SCAN+rVV10 single points for the adatom's vibrations in the DFT code, 2 runs (65 atoms): 130 to 155 s each on 16 vCPUs (AMD EPYC).", "PBEsol relaxation of a bulk metal in the DFT code (1 atoms): 7 s on 8 vCPUs (AMD EPYC).", "PBEsol relaxation of a clean slab, 2 runs (64 atoms): 11 to 136 s each on 16 vCPUs (AMD EPYC).", "PBEsol single point of a clean slab, with the search for lower states, in the DFT code (64 atoms): 141 s on 16 vCPUs (AMD EPYC).", "PBEsol states of a free atom in the DFT code (1 atoms): 65 s on 8 vCPUs (AMD EPYC).", "PBEsol points that settle a minimum, and its search for lower states, in the DFT code, 2 runs (65 atoms): 129 to 170 s each on 16 vCPUs (AMD EPYC).", "PBEsol points that settle a saddle, and its search for lower states, in the DFT code (65 atoms): 157 s on 16 vCPUs (AMD EPYC).", "RPBE relaxation of a bulk metal in the DFT code (1 atoms): 6 s on 8 vCPUs (AMD EPYC).", "RPBE relaxation of a clean slab, 2 runs (64 atoms): 14 to 157 s each on 16 vCPUs (AMD EPYC).", "RPBE single point of a clean slab, with the search for lower states, in the DFT code (64 atoms): 157 s on 16 vCPUs (AMD EPYC).", "RPBE states of a free atom in the DFT code (1 atoms): 41 s on 8 vCPUs (AMD EPYC).", "RPBE points that settle a minimum, and its search for lower states, in the DFT code, 2 runs (65 atoms): 142 to 143 s each on 16 vCPUs (AMD EPYC).", "RPBE points that settle a saddle, and its search for lower states, in the DFT code (65 atoms): 171 s on 16 vCPUs (AMD EPYC)."]}